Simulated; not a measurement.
{"formula": "CaCo2In9", "space_group": "P6/mmm", "property": "electric field gradients and quadrupole couplings", "method": {"name": "r²SCAN", "program": "dft", "known_error": "In our tests on 74 crystals, none a known magnet or with a U, 83 quadrupole couplings lay typically 10% from the measured ones, but small ones can be far off, and in four salts with nearly degenerate d orbitals Fe's Mössbauer splittings were mostly 1.6 to 3 times too large."}, "notes": ["The gradients are for atoms at rest. Vzz is the tensor's principal value of largest size. A coupling is the size of eQVzz/h, for the isotope's tabulated quadrupole moment Q (Stone, IAEA, INDC(NDS)-0833, 2021). A site's number counts its element's sites in the structure's order.", "Spin–orbit coupling is left out, which can move the gradients at and beside In. In our tests it moved some heavy elements' by next to nothing, and Bi's in Bi₂Se₃ by over half.", "The gradients are those of the magnetic state, whose order, uneven filling of the orbitals or slight distortion can give a site a gradient or an asymmetry that the structure's symmetry forbids. Where it makes a site's atoms differ, the largest is given. An NQR line leaves out the hyperfine field of that order, which would split it.", "The remaining notes are on the crystal's structure and ground state.", "r²SCAN puts the magnetic metals Cr, Fe and Co too low in energy beside many of their compounds, so one that has been made can seem unstable, most of all where that element is among its competing phases."], "caution": "Some of these results are doubtful; see the notes after them.", "values": {"sites": {"Ca": {"Vzz_1e21_V_per_m2": -0.56, "asymmetry": 0.0, "isotope": "43Ca", "quadrupole_coupling_size_MHz": 0.552, "highest_NQR_line_MHz": 0.118}, "Co": {"Vzz_1e21_V_per_m2": -1.08, "asymmetry": 0.0, "isotope": "59Co", "quadrupole_coupling_size_MHz": 11.0, "highest_NQR_line_MHz": 2.35}, "In1": {"Vzz_1e21_V_per_m2": -26.0, "asymmetry": 0.35, "Vzz_axis": "at right angles to c (towards a neighbouring Co)", "isotope": "115In", "quadrupole_coupling_size_MHz": 485, "highest_NQR_line_MHz": 80.1}, "In2": {"Vzz_1e21_V_per_m2": 3.16, "asymmetry": 0.41, "Vzz_axis": "at right angles to c", "isotope": "115In", "quadrupole_coupling_size_MHz": 59.0, "highest_NQR_line_MHz": 9.7}}}, "structure": {"cell": {"a": 8.703, "c": 4.179}, "sites": [["Ca", "1a", 0, 0, 0], ["Co", "2c", "1/3", "2/3", 0], ["In", "3f", 0.5, 0, 0], ["In", "6m", 0.2066, 0.4132, 0.5]], "relaxed_in": "r²SCAN", "starting_structure": "a calculated one from the Alexandria database"}, "ground_state": {"method": "r²SCAN", "program": "dft", "energy_above_hull_meV_per_atom": 51, "magnetic_order": "antiferromagnetic", "kind_of_order_is_decided_in_this_method": false}, "notes_on_the_results": {"notes": ["By Löwdin's projections, In1's p orbital along the axis of Vzz holds 0.86 electrons, and the two across it 0.61 each on average; In2's p orbital along the axis of Vzz holds 0.65 electrons, and the two across it 0.73 each on average. These counts move charge from anions to cations, so they compare only between sites with like neighbours, and to about 0.03 electron. In our tests such counts followed large changes of a gradient, but not always those of about 10%.", "At Ca and Co, a coarser mesh of k-points may change the gradient by up to a quarter, or by 0.04 × 10²¹ V/m² where it is small.", "The remaining notes are on the crystal's structure and ground state.", "The magnetic order is undecided, since the lowest states are too close to rank with confidence. Only some starts reach its moments, and DFT often gives such a metal moments that the real one lacks, so this one's may not be real."]}, "run_times": {"this_property": ["r²SCAN single point with electric field gradients, 2 runs (24 atoms, spin-polarised): 47 s (8×8×8 k-mesh) and 64 s (6×6×6 k-mesh) on 16 vCPUs.", "r²SCAN single point (24 atoms, 6×6×6 k-mesh, spin-polarised): 49 s on 16 vCPUs (AMD EPYC).", "Together these used 43 vCPU-minutes."]}}